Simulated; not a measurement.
{"formula": "GeSe2", "space_group": "I-42d", "property": "point defect", "of": {"defect": "Se vacancy"}, "method": {"name": "HSE06 supercell at one k-point, with the atoms relaxed from where r²SCAN+rVV10 left them after a search in PBEsol, and corrected for its size, with r²SCAN+rVV10's changes of energy in a larger supercell of 96 atoms", "program": "VASP 6.6.1, with our DFT code for the band gap and the permittivities, and pydefect 0.10.1 for the correction", "known_error": "Seven anion vacancies' levels were 0.5 eV from measured ones on average; those tests had no larger supercell and no relaxation in the hybrid."}, "notes": ["Charges from +2 to −2 were calculated, in a supercell of 48 atoms whose images lie 11.6 Å apart. There, at one mean-value k-point, away from Γ, VASP relaxed 14 defect structures with PBEsol, and then, with r²SCAN+rVV10, the best at each charge that the defect held. A relaxation stops, often at its first step in the second functional, once it is predicted to gain under 4 meV more in the first or 8 meV in the second, and that gain is counted. One that runs out of steps may have up to 50 meV left. The size correction (after Kumagai and Oba) uses a static permittivity of 9.4 to 10.5 by axis.", "Only the nearest neighbours are listed, so longer bonds may be left out.", "The remaining notes are on the crystal's structure and ground state.", "The gap in r²SCAN+rVV10 is typically 20 to 30% too narrow, by our tests."], "caution": "Some of these results are doubtful; see the notes after them.", "structure": {"cell": {"a": 5.796, "c": 9.631}, "sites": [["Ge", "4a", 0, 0, 0], ["Se", "8d", 0.2475, 0.25, 0.125]], "relaxed_in": "r²SCAN+rVV10", "starting_structure": "a calculated one from the Materials Project"}, "values": {"host_band_gap_eV": 2.46, "stable_charges": [2, 0, -1, -2], "transition_levels": [{"charges": "+2/0", "above_valence_band_eV": 0.33, "below_conduction_band_eV": 2.13}, {"charges": "0/-1", "above_valence_band_eV": 1.58, "below_conduction_band_eV": 0.88}, {"charges": "-1/-2", "above_valence_band_eV": 1.65, "below_conduction_band_eV": 0.81}], "capture_of_a_carrier": {"charge_before": -1, "captures": "hole", "zero_phonon_line_eV": 1.58, "relaxation_energy_eV": 0.5, "mean_phonon_energy_meV": 17, "huang_rhys_factor": 29.4, "classical_barrier_to_nonradiative_capture_eV": 0.58, "emission_peak_if_radiative_eV": 1.08, "emission_width_at_300_K_eV": 0.39}}, "ground_state": {"method": "r²SCAN+rVV10", "program": "our DFT code", "energy_above_hull_meV_per_atom": 0, "magnetic_order": "none"}, "notes_on_the_results": {"notes": ["VASP then relaxed the perfect cell and five of the defect's structures in HSE06, on the same lattice but without dispersion forces. The perfect cell's atoms moved by up to 0.02 Å, which gained 0.06 eV, and the defect's structures were given the same moves beforehand. The valence-band top is the perfect cell's highest level, moved by r²SCAN's step from its k-point to the true top. The gap of 2.46 eV is HSE06's by our DFT code on r²SCAN's structure, plus the 0.09 eV by which relaxing widened it at the cell's k-point.", "With r²SCAN+rVV10, VASP also relaxed the states that are stable or nearly so in a larger supercell, of 96 atoms whose images lie 15.1 Å apart, and corrected them likewise. That changed their energies by +0.12 eV at +2, +0.13 eV at +1, −0.04 eV at 0, −0.01 eV at −1 and −0.09 eV at −2. HSE06 wasn't run in that cell, and its energies at those charges are given the same changes.", "As the Fermi level rises through the gap, the defect's charge goes from +2 to 0, then −1, then −2. (+2/0) lies 0.33 eV above the valence-band top and 2.13 eV below the conduction-band bottom. It takes more than one electron at once (negative U), and there the charge +1 lies 0.61 eV higher. (0/−1) lies 1.58 eV above the valence-band top and 0.88 eV below the conduction-band bottom. (−1/−2) lies 1.65 eV above the valence-band top and 0.81 eV below the conduction-band bottom.", "Counting from the valence-band top, the study from r²SCAN+rVV10's energies, in HSE06's gap of 2.37 eV on r²SCAN's structure, has (+2/0) at 0.17 eV; (0/−1) at 1.37 eV; (−1/−2) at 1.55 eV.", "At a charge of +2, one Ge atom nearby moves 1.4 Å away from the site, and then has 4 Se at 2.32 to 2.72 Å, while one other Ge atom moves 1.4 Å away from the site. At a charge of 0, its 2 nearest Ge (at first 2.36 Å away) move about 0.35 Å inwards. At a charge of −1, with one unpaired electron and 65% of the atoms' spin on two Ge and two Se, its 2 nearest Ge (at first 2.36 Å away) move about 0.4 Å inwards. At a charge of −2, its 2 nearest Ge (at first 2.36 Å away) move about 0.4 Å inwards.", "The defect's own relaxation in HSE06 gained 0.02 eV at +2, 0.02 eV at +1, 0.01 eV at 0, 0.01 eV at −1 and 0.01 eV at −2.", "At a charge of −1 the defect can capture a hole from the valence-band top, which frees 1.58 eV. The atoms then move, by 7.6 amu^½ Å in mass-weighted distance, and give 0.50 eV to phonons, so the emission peaks at 1.08 eV. Of that relaxation, 0.07 eV is the correction for the cell's size, mostly for the ions' polarisation beyond it. The motion and its forces are only those within the cell. By the forces that set off that motion, the phonons' mean energy is 17 meV, and so the Huang–Rhys factor is 29. That makes the band 0.22 eV wide at half its height in the cold, and 0.39 eV at 300 K. The two states' parabolas cross 0.58 eV up, which is the classical barrier to capture without light. Any error in HSE06's gap passes into these energies. Stiff modes rule the phonons' mean energy, so the Huang–Rhys factor is a lower bound. In our one test, HSE06 put the emission of C in GaN 0.6 eV too low.", "The charge −1 is stable by only 0.03 eV, which is within this method's error, so it may not be stable at all. HSE06 often makes so wide a gap too narrow, by a few tenths of an eV or, in the widest, by over 2 eV, so levels may lie further from one edge or both than is given, and one just inside the true gap may be missed."]}, "run_times": {"this_property": ["Our DFT code, r²SCAN single point, 2 runs (6 atoms): 5 s (75 k-points) and 11 s (245 k-points) on 4 vCPUs (Intel Xeon 6975P-C).", "Our DFT code, r²SCAN single point with band energies, 3 runs (6 atoms): from 4 s (5×5×5 k-mesh, bands at 4 k-points) to 8 s (75 k-points, bands at 29 k-points) on 4 vCPUs, summing to 18 s.", "Our DFT code, HSE06 single point with band energies (6 atoms, 75 k-points, bands at 8 k-points): 40 s on 16 vCPUs (AMD EPYC).", "Our DFT code, r²SCAN DFPT Γ-point phonons, permittivity and Born charges with their ground state (6 atoms, 5×5×5 k-mesh, 5×5×5 k-mesh for the density and further k-points of its own for the field's response): 64 s on 4 vCPUs (Intel Xeon 6975P-C).", "pydefect, finite-size charge corrections, 23 runs: 2 to 4 s each on 4 vCPUs, summing to 54 s.", "Its runs, timed or not, include those on the perfect crystal, and the semilocal search for the defect's structures."]}}